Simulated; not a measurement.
{"formula": "CaZn", "space_group": "Pnma", "property": "Bader charges", "method": {"name": "r²SCAN, with Bader's analysis of the density", "program": "our DFT code", "known_error": "In our tests on over 100 crystals, our DFT code's and VASP's mean charges of an element differed by 0.01 e in the median, and by about 0.3 e at most, in perchlorates, where our DFT code's match a calculation with all the electrons."}, "notes": ["A Bader charge is not an oxidation state: in a salt it's usually smaller, and in an alloy it also counts how the atoms share the space.", "Our own script averages the atoms' charges, and gives any maximum of the density on a bond between two like atoms of a non-metal or metalloid to those atoms.", "Electrons between the atoms, as in an electride, count as an atom's unless the density has a maximum there."], "caution": "The crystal's structure or ground state is in some doubt; see the notes after the results.", "values": {"mean_charges_e": {"Ca": 1.31, "Zn": -1.31}, "mean_basin_volumes_Å3": {"Ca": 17.0, "Zn": 35.6}}, "structure": {"cell": {"a": 7.982, "b": 4.447, "c": 5.92}, "sites": [["Ca", "4c", 0.1785, 0.25, 0.118], ["Zn", "4c", 0.0282, 0.25, 0.6026]], "relaxed_in": "r²SCAN", "starting_structure": "a calculated one from the Open Quantum Materials Database"}, "ground_state": {"method": "r²SCAN", "program": "our DFT code", "energy_above_hull_meV_per_atom": 0, "magnetic_order": "none"}, "notes_on_the_results": {"notes": ["The remaining notes are on the crystal's structure and ground state.", "The crystal's relaxation moved far from the starting structure."]}, "run_times": {"this_property": ["Our DFT code, r²SCAN single point with Bader charges (8 atoms, 420 k-points): 36 s on 4 vCPUs (Intel Xeon)."]}}